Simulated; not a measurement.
{"formula": "GeVO(PO4)", "space_group": "P-1", "property": "electric field gradients and quadrupole couplings", "method": {"name": "r²SCAN+U (U = 1 eV on V)", "program": "dft", "known_error": "In our tests on 74 crystals, none a known magnet or with a U, 83 quadrupole couplings lay typically 10% from the measured ones, but small ones can be far off, and in four salts with nearly degenerate d orbitals Fe's Mössbauer splittings were mostly 1.6 to 3 times too large."}, "notes": ["The gradients are for atoms at rest. Vzz is the tensor's principal value of largest size. A coupling is the size of eQVzz/h, for the isotope's tabulated quadrupole moment Q (Stone, IAEA, INDC(NDS)-0833, 2021). A site's number counts its element's sites in the structure's order.", "The gradients are those of the magnetic state, whose order, uneven filling of the orbitals or slight distortion can give a site a gradient or an asymmetry that the structure's symmetry forbids. Where it makes a site's atoms differ, the largest is given. An NQR line leaves out the hyperfine field of that order, which would split it.", "The remaining notes are on the crystal's structure and ground state.", "In our tests on oxides, the gap in r²SCAN with a U missed measured ones by 0.5 eV on average, and was about as often too wide as too narrow.", "r²SCAN+U can choose the wrong magnetic order, or give one to a crystal that really has none."], "caution": "The crystal's structure or ground state is in some doubt; see the notes after the results.", "values": {"sites": {"Ge": {"Vzz_1e21_V_per_m2": -25.6, "asymmetry": 0.15, "isotope": "73Ge", "quadrupole_coupling_size_MHz": 121, "highest_NQR_line_MHz": 20.2}, "V": {"Vzz_1e21_V_per_m2": -5.93, "asymmetry": 0.25, "Vzz_axis": "at 78° to its shortest bond (to O)", "isotope": "51V", "quadrupole_coupling_size_MHz": 7.46, "highest_NQR_line_MHz": 1.59}, "P": {"Vzz_1e21_V_per_m2": -1.63, "asymmetry": 0.77}, "O1": {"Vzz_1e21_V_per_m2": 9.51, "asymmetry": 0.33, "isotope": "17O", "quadrupole_coupling_size_MHz": 5.89, "highest_NQR_line_MHz": 1.73}, "O2": {"Vzz_1e21_V_per_m2": 9.58, "asymmetry": 0.73, "isotope": "17O", "quadrupole_coupling_size_MHz": 5.93, "highest_NQR_line_MHz": 1.64}, "O3": {"Vzz_1e21_V_per_m2": 3.79, "asymmetry": 0.59, "isotope": "17O", "quadrupole_coupling_size_MHz": 2.34, "highest_NQR_line_MHz": 0.663}, "O4": {"Vzz_1e21_V_per_m2": 9.39, "asymmetry": 0.3, "isotope": "17O", "quadrupole_coupling_size_MHz": 5.81, "highest_NQR_line_MHz": 1.71}, "O5": {"Vzz_1e21_V_per_m2": 8.9, "asymmetry": 0.62, "isotope": "17O", "quadrupole_coupling_size_MHz": 5.51, "highest_NQR_line_MHz": 1.55}}}, "structure": {"cell": {"a": 5.238, "b": 6.529, "c": 6.826, "alpha": 112.48, "beta": 107.46, "gamma": 95.79}, "sites": [["Ge", "2i", 0.1555, 0.274, 0.0178], ["V", "2i", 0.3366, 0.8597, 0.7437], ["P", "2i", 0.3289, 0.3081, 0.6063], ["O", "2i", 0.0681, 0.2722, 0.4109], ["O", "2i", 0.274, 0.1689, 0.7372], ["O", "2i", 0.2782, 0.0208, 0.0372], ["O", "2i", 0.4369, 0.7585, 0.4727], ["O", "2i", 0.4216, 0.5654, 0.7828]], "relaxed_in": "r²SCAN+U (U = 1 eV on V)", "starting_structure": "a calculated one from the Open Quantum Materials Database"}, "ground_state": {"method": "r²SCAN+U", "program": "dft", "energy_above_hull_meV_per_atom": 45, "magnetic_order": "antiferromagnetic"}, "notes_on_the_results": {"notes": ["By Löwdin's projections, V's d orbitals hold 3.19 electrons, and dxy + dx²−y² − (dxz + dyz)/2 − dz² is −0.55, with z along the axis of Vzz. These counts move charge from anions to cations, so they compare only between sites with like neighbours, and to about 0.03 electron. A positive imbalance makes Vzz more positive, but uneven p orbitals, which aren't counted, often outweigh it.", "The remaining notes are on the crystal's structure and ground state.", "The electrons with a U may settle in several states, and this is the lowest that a search found in this cell."]}, "run_times": {"this_property": ["r²SCAN+U single point with electric field gradients (32 atoms, 105 k-points, spin-polarised): 51 s on 16 vCPUs (AMD EPYC).", "r²SCAN+U single point (32 atoms, 105 k-points, spin-polarised): 53 s on 16 vCPUs (AMD EPYC).", "Together these used 28 vCPU-minutes."]}}